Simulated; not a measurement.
{"material": "amorphous Cu₅₇Y₄₃", "nominal_atomic_percent": {"Cu": 57.0, "Y": 43.0}, "how_its_cells_were_made": "The learned potential PET-MAD-S 1.6 cooled 6 melts of about 100 atoms (starting temperature 1500 to 1700 K) at 12 to 14 K/ps, with its pressure corrected to DFT's, to 45% of their starting temperature, and then to 300 K in a few ps. VASP, in r²SCAN at one k-point, without spin, then relaxed each glass's atoms and volume at 0 K. So fast a quench leaves more disorder than a real glass has, and the composition may really crystallise or unmix.", "cell": "Number 5 of 6. One cell's values scatter about the glass's.", "atoms_in_the_cell": {"Cu": 57, "Y": 43}, "structure": {"method": "A learned potential's quench, relaxed in r²SCAN by VASP.", "cubic_cell_side_angstrom": 12.665, "positions_angstrom": {"Cu": [[5.92, 6.63, 7.43], [6.33, 3.31, 2.93], [9.83, 0.18, 10.04], [9.0, 8.64, 9.18], [3.6, 2.01, 12.24], [5.71, 5.82, 3.09], [2.5, 0.36, 2.78], [1.66, 1.32, 7.12], [3.91, 0.58, 7.93], [0.19, 7.93, 11.03], [8.17, 1.6, 1.02], [9.46, 8.29, 0.66], [2.87, 6.14, 7.82], [9.9, 5.8, 3.99], [11.08, 6.67, 1.97], [7.98, 0.36, 11.5], [6.5, 3.75, 9.86], [11.02, 4.54, 9.37], [6.01, 0.73, 0.27], [7.32, 5.47, 11.53], [11.22, 10.89, 1.35], [1.23, 12.33, 4.85], [6.43, 8.6, 8.64], [10.72, 3.55, 0.85], [2.71, 9.22, 5.02], [3.04, 9.07, 0.64], [10.58, 2.22, 8.78], [11.69, 11.89, 3.62], [0.35, 9.86, 9.04], [7.24, 8.43, 1.66], [9.59, 12.56, 2.65], [11.89, 8.64, 0.71], [1.26, 2.16, 3.81], [4.25, 1.84, 1.96], [2.78, 12.3, 10.04], [10.14, 0.07, 7.64], [3.03, 4.61, 12.18], [6.22, 11.32, 11.46], [2.86, 7.55, 2.89], [7.48, 10.18, 3.87], [6.73, 2.24, 5.2], [1.56, 8.26, 6.96], [7.18, 7.69, 3.93], [12.16, 2.71, 10.79], [10.57, 7.28, 5.7], [4.03, 8.36, 7.75], [1.23, 0.66, 11.67], [0.09, 3.02, 8.28], [6.1, 0.52, 6.9], [2.69, 7.45, 11.43], [4.94, 3.99, 4.76], [11.76, 1.51, 2.66], [10.55, 10.52, 8.46], [3.51, 11.43, 4.36], [2.01, 8.05, 9.25], [5.43, 9.64, 0.28], [0.58, 12.55, 1.36]], "Y": [[8.72, 12.2, 5.35], [5.83, 3.51, 0.15], [4.93, 3.78, 7.45], [5.52, 10.52, 6.25], [12.54, 0.11, 9.17], [2.38, 11.0, 7.31], [11.86, 1.32, 5.7], [7.34, 8.26, 11.38], [8.34, 5.8, 8.88], [8.28, 5.67, 1.66], [8.35, 8.59, 6.48], [1.64, 4.13, 6.21], [1.02, 10.46, 11.83], [0.47, 7.28, 4.59], [1.08, 5.38, 10.03], [4.76, 6.81, 0.67], [8.1, 2.22, 7.67], [9.21, 2.67, 3.36], [3.64, 12.02, 0.4], [3.13, 4.36, 2.8], [7.49, 5.19, 5.3], [4.16, 6.81, 5.3], [1.26, 10.18, 2.77], [11.57, 7.58, 8.32], [10.88, 0.7, 12.66], [4.94, 9.41, 3.0], [12.15, 4.36, 3.29], [10.68, 4.46, 6.56], [2.5, 2.52, 9.68], [4.16, 9.72, 10.24], [3.8, 1.4, 5.14], [9.06, 3.05, 11.12], [10.03, 8.97, 3.28], [0.97, 2.81, 0.63], [1.14, 6.58, 0.88], [10.52, 9.96, 11.15], [4.68, 6.01, 9.98], [6.31, 0.34, 3.09], [5.52, 1.06, 10.09], [8.05, 11.03, 0.92], [10.65, 6.2, 11.75], [7.76, 11.26, 8.96], [11.95, 10.29, 6.06]]}}, "density": {"method": "The volume that VASP's r²SCAN gave after the learned potential's quench.", "known_error": "Against 31 measured amorphous metals it was 3% high on average, and its root-mean-square error in a change was 9%.", "g_per_cm3": 6.09}, "resistivity": {"method": "Calculated by the Kubo–Greenwood formula, in r²SCAN without spin, by our plane-wave PAW DFT code, at 500 eV on a shifted 3×3×3 mesh. The formula's delta function is broadened to a half-width of 0.1 eV at 1/e of its height. The conductivity is averaged over the axes. The structure is VASP's relaxed one, with no thermal motion, so the temperature enters only by the Fermi function. Spin–orbit coupling, localisation beyond the cell, and a real sample's impurities, voids and surfaces are left out.", "known_error": "It narrowly missed our bar on 93 measured amorphous metals with under 40% of Mn, Fe and Co. It was about 10% low on average, and the root-mean-square error of the logarithm was 26% (32% among films), against 53% for one constant. By a split made afterwards, the 71 that are based on transition metals give 21% against 28%, with 83% of clearly different pairs in the right order, where our bar is 85%. All ten that measure over 300 µΩ cm came out at 0.4 to 0.7 of that. Only one of the 93 held nitrogen, and none was a boride or phosphide of an early transition metal.", "at_300_k_microohm_cm": 151.0, "at_other_broadenings_microohm_cm": {"0.05 eV": 149.0, "0.2 eV": 155.0, "0.4 eV": 156.0}, "notes_on_the_results": {"cautions": ["Among the checked alloys that were calculated at 100 to 200 µΩ cm, one constant did as well as this method (22%), so a small difference from another such alloy may not be real."]}}, "density_of_states": {"method": "Our sums over the same levels, in r²SCAN without spin, by our plane-wave PAW DFT code, each broadened by exp(−x²/s²) with s = 0.15 eV, and counting both spins.", "known_error": "It wasn't checked against measurements. A measured Sommerfeld coefficient is larger than the bare one, by the electrons' coupling to vibrations and spins.", "at_the_fermi_level_per_ev_and_atom": 0.75}, "run_times": ["r²SCAN ground state and Kubo–Greenwood sums in our DFT code (100 atoms): 380 s on 16 vCPUs (AMD EPYC)."]}